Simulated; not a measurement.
{"formula": "Rh8GeSb2", "space_group": "Immm", "property": "Mössbauer parameters", "of": {"nucleus": "121Sb"}, "method": {"name": "r²SCAN", "program": "dft", "known_error": "In our tests its isomer shifts missed 16 measured ones by 0.5 mm/s on average, and its quadrupole couplings missed 83 measured ones of various elements, three of them Sb's, by 10% in the median."}, "notes": ["The parameters are for atoms at rest. Velocities are for the γ ray of 37.13 keV. The coupling is eQVzz, for the ground level's tabulated quadrupole moment Q of −543 mb (Stone, IAEA, INDC(NDS)-0833, 2021).", "The isomer shift is against InSb, from the density at the nucleus by a straight line that is fitted to the measured shifts of 16 sites. In our tests that line put InSb itself at +0.47 mm/s, and not at zero. How well it ranks similar crystals hasn't been tested.", "Spin–orbit coupling is left out, which can move the gradients at and beside Sb. In our tests it moved some heavy elements' by next to nothing, and Bi's in Bi₂Se₃ by over half."], "structure": {"cell": {"a": 3.942, "b": 7.321, "c": 11.872}, "sites": [["Rh", "4g", 0, 0.22, 0], ["Rh", "4i", 0, 0, 0.1751], ["Rh", "8l", 0, 0.2591, 0.333], ["Ge", "2b", 0, 0.5, 0.5], ["Sb", "4j", 0.5, 0, 0.3511]], "relaxed_in": "r²SCAN", "starting_structure": "a calculated one from the Alexandria database"}, "values": {"sites": {"Sb": {"isomer_shift_mm_per_s": 1.91, "quadrupole_coupling_mm_per_s": 4.52, "Vzz_1e21_V_per_m2": -10.3, "asymmetry": 0.68, "Vzz_axis": "along b"}}}, "ground_state": {"method": "r²SCAN", "program": "dft", "energy_above_hull_meV_per_atom": 67, "magnetic_order": "none"}, "notes_on_the_results": {"notes": ["By Löwdin's projections, Sb's valence shell holds 1.54 s and 3.25 p electrons, of which the p orbital along the axis of Vzz holds 1.14 electrons, and the two across it 1.05 each on average. These counts move charge from anions to cations, so they compare only between sites with like neighbours, and to about 0.03 electron. In our tests an imbalance of under 0.2 electron followed the gradient poorly. In a few test crystals an s electron was worth about −19 mm/s of shift, and a p electron +1."]}, "run_times": {"this_property": ["r²SCAN single point with electric field gradients (11 atoms, 1,080 k-points): 23 s on 16 vCPUs (Intel Xeon).", "r²SCAN single point with electric field gradients (11 atoms, 540 k-points): 15 s on 4 vCPUs (AMD EPYC).", "r²SCAN single point (11 atoms, 540 k-points): 25 s on 4 vCPUs (AMD EPYC).", "Together these used 8.8 vCPU-minutes."]}}